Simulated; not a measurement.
{"formula": "CaLaCuGe3", "space_group": "Fmmm", "property": "optical response and colour of a metal", "method": {"name": "r²SCAN", "program": "dft", "known_error": "In our tests on 21 metals, its reflectance near 633 nm missed the measured one by 4 percentage points in the median, but by 19 to 28 in copper, TiN and AuAl₂, and in an earlier test by 38 in VN."}, "notes": ["The spectrum is that of independent particles, without local fields or spin–orbit coupling. The free electrons' damping isn't calculated, but taken as 0.1 eV. The transitions between bands are smeared by 0.1 eV, and their lifetimes, which would smooth peaks and dips, are left out.", "A reflectance is a flat surface's at normal incidence, and the colour is that of its mirror reflection in daylight. They and ε are means over polarisations. The film is free-standing and has that mean ε, and the sunlight is AM1.5G. The sphere is far smaller than the wavelength, and a value for a range is a mean over photon energy.", "r²SCAN misplaces the f levels of La, so the transitions from or to them are unreliable.", "The lowest plasmon is taken as the first energy at which ε₁ rises through zero with an ε₂ under 2, or under 5 if that zero is sharp. The strongest peak of energy loss can lie far higher. Over 8 eV ε₁ often grazes zero, so the plasmon can be many eV wide, and another zero could have counted. Its energy hasn't been tested against measurement."], "values": {"unscreened_plasma_energy_of_free_electrons_eV": 3.15, "least_unscreened_plasma_energy_over_polarisations_eV": 2.14, "polarisation_of_plasmon_and_onset": "along c", "lowest_plasmon_eV": 13.9, "interband_onset_eV": null, "reflectance_percent": {"450 nm": 46, "550 nm": 47, "633 nm": 46, "650 nm": 46}, "permittivity_at_633_nm": {"ε1": 6.6, "ε2": 19}, "interband_ε2": {"0.5 eV": 12, "0.75 eV": 18, "1 eV": 16, "1.25 eV": 16, "1.5 eV": 18, "2 eV": 18, "3 eV": 15, "5 eV": 7.9}, "colour_CIELAB": {"L*": 74, "a*": -1, "b*": 0, "C*": 1}, "sunlight_absorbed_by_an_opaque_piece_percent": 52, "daylight_through_a_10_nm_film_percent": 25, "width_of_hyperbolic_range_eV": 0.0, "absorption_of_a_small_sphere_in_water_um2_per_um3": {"400 to 700 nm": 13, "700 to 1350 nm": 5.7}, "mean_interband_ε2_from_800_to_2500_nm": 17}, "structure": {"cell": {"a": 8.371, "b": 8.763, "c": 14.424}, "sites": [["Ca", "8f", 0.25, 0.25, 0.25], ["La", "8h", 0, 0.2426, 0], ["Cu", "8i", 0, 0, 0.3324], ["Ge", "8i", 0, 0, 0.1714], ["Ge", "16n", 0.241, 0, 0.4139]], "relaxed_in": "r²SCAN", "starting_structure": "a guess, made by putting other elements into another crystal's structure, and relaxing or resizing it with learned potentials"}, "ground_state": {"method": "r²SCAN", "program": "dft", "energy_above_hull_meV_per_atom": 2, "magnetic_order": "none"}, "notes_on_the_results": {"notes": ["The free electrons' plasma energy is 3.15 eV (3.3 along a, 2.1 along b and 3.8 along c). The plasmon is given for light polarised along c, where the crystal conducts best. That polarisation's ε₁ first rises through zero at 0.80 eV, but with an ε₂ of 19 that is too damped to count as a plasmon. The lowest zero that is sharp, or has little loss, is the plasmon at 13.90 eV.", "Up to 8 eV, the mean ε₂ of the transitions between bands has a local peak of 18 at 1.8 eV. For light polarised along c, the ε₂ of the transitions between bands is already over 1 at 0.3 eV, the lowest energy that is looked at, so no onset is given. A clear window, in which it stays under 1 just above the plasmon, is looked for only where the plasmon lies under 5 eV.", "At 633 nm, by axis, ε is 8.8 + 24i along a, 5.9 + 7.8i along b and 5.2 + 24i along c. Depending on the polarisation, it reflects 52% along a, 32% along b and 54% along c, a contrast of 22 points.", "The absorption of a small sphere of it in water has no strong, clear peak between 0.5 and 5 eV, but rises to 57 μm² per μm³ by 5 eV. The sphere's plasmon needs ε₁ near −3.5 and a small ε₂.", "From 4.43 eV to 6.34 eV, ε₁ is negative for one polarisation and positive for another, and that is the widest of several such stretches. But to count as hyperbolic it has to be larger in size than ε₂ in both, and no such range is 0.05 eV wide. Within that stretch it comes nearest at 5.04 eV, where ε is −3.2 + 8.7i along a, 2.3 + 7.0i along b and −2.0 + 8.1i along c."]}, "run_times": {"this_property": ["r²SCAN single point with independent-particle optics (12 atoms, 243 k-points, 192 bands, k·p interpolation between the k-points): 3.6 min on 4 vCPUs (AMD EPYC)."]}}